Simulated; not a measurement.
{"formula": "MnCr2S4", "space_group": "C2/m", "property": "band gap and magnetic moments under pressure", "method": {"name": "r²SCAN, from cells of slightly less and more volume with the shape and atoms relaxed, at 0 K", "program": "dft", "known_error": "In our tests of r²SCAN on nine mostly stiff crystals without moments, the gap's dE/d ln V was on average 1.0 eV from the measured one and its dE/dP 7 meV per GPa, though a soft crystal's error per GPa can be many times that, and those tests say nothing of a magnet's slopes."}, "notes": ["The remaining notes are on the crystal's structure and ground state.", "A real form can lie above another if it is made at high pressure or temperature. DFT can also misrank two forms, as r²SCAN puts rutile above anatase, and hcp Co above bcc.", "r²SCAN can choose the wrong magnetic order, or give one to a crystal that really has none."], "caution": "The crystal's structure or ground state is in some doubt; see the notes after the results.", "values": {"gap_slope_with_pressure_meV_per_GPa": -42.5, "gap_slope_with_log_volume_eV": 2.97, "least_direct_gap_slope_with_log_volume_eV": 3.59, "log_moment_slope_with_log_volume": 0.35, "hydrostatic_bulk_modulus_GPa": 70.1}, "structure": {"cell": {"a": 13.149, "b": 3.504, "c": 5.971, "beta": 117.55}, "sites": [["Mn", "2a", 0, 0, 0], ["Cr", "4i", 0.2571, 0, 0.2411], ["S", "4i", 0.1299, 0, 0.7982], ["S", "4i", 0.3597, 0, 0.6995]], "relaxed_in": "r²SCAN", "starting_structure": "a calculated one from the Materials Project"}, "ground_state": {"method": "r²SCAN", "program": "dft", "energy_above_hull_meV_per_atom": 32, "band_gap_eV": 0.98, "magnetic_order": "antiferromagnetic"}, "notes_on_the_results": {"notes": ["With 2% less and more volume (steps of 0.02 in ln V), and the shape and atoms relaxed, in the same magnetic order, the pressure changes by +1.45 and −1.35 GPa, which is a bulk modulus of 70.1 GPa. Each 1% of volume changes a by 0.35%, b by 0.26% and c by 0.31%, and the angles too.", "The r²SCAN gap changes by −61 meV when squeezed and by +58 meV when stretched, so dE/d ln V is 2.97 eV and dE/dP is −42.5 meV per GPa.", "The least direct gap changes by −75 meV when squeezed and by +69 meV when stretched, so its dE/d ln V is 3.59 eV and its dE/dP is −51.2 meV per GPa.", "The integral of the spin density's size, which is 1.57 μB per atom, changes by −0.71% when squeezed and by +0.68% when stretched, so d ln m/d ln V is 0.35.", "The remaining notes are on the crystal's structure and ground state.", "The crystal lies 32 meV per atom above another structure of this formula, a measured one (COD 9012044) in space group Fd-3m.", "Without a U, the gap in r²SCAN of a compound with moments on an open d shell can be several times too narrow."]}, "run_times": {"this_property": ["r²SCAN relaxation in a fixed cell, 7 runs (14 atoms, 216 k-points, spin-polarised): from 16 s (2 steps) to 33 s (4 steps) on 16 vCPUs (AMD EPYC), summing to 2.8 min.", "r²SCAN single point with band energies, 3 runs (14 atoms, 216 k-points, spin-polarised): from 14 s to 18 s (both of those: bands at 65 k-points) on 16 vCPUs (AMD EPYC), summing to 46 s.", "Together these used 56 vCPU-minutes."]}}